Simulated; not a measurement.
{"material": "amorphous SiO₂/largely crystalline HfO₂ with an oxide layer of 50% Al and 50% Ho, at 10.9×10¹⁴ cations/cm²", "family": "thinner and thicker dipole layers between amorphous silica and largely crystalline hafnia", "design": {"dopant": "Al", "codopant": "Ho", "share": 50, "cations": 12}, "added_cations_1e14_per_cm2": {"Al": 5.44, "Ho": 5.44}, "method": "Learned potentials made this structure. NEP89 quenched the two films, and PET-MAD relaxed them, and then, with every mass set to 25 u, melted the middle of the stack at 5000 K, held it at 3200 K for 4.5 ps, cooled it to 1400 K in 9 ps and then to 100 K, and relaxed it. r²SCAN in our DFT code at 500 eV (PAW, Γ point, dipole correction) then relaxed it for up to 12 steps, towards 0.12 eV/Å. Atoms tagged 0 stayed where the potentials put them, and those tagged 2 moved as one body. The undoped stacks' and crystalline oxides' values were calculated beforehand in our DFT code, with the same PAW files. A threshold shift is the vacuum step of a blank, which is the same stack with a layer of HfO₂, less this stack's. The learned potential is poor for open 4f shells, so it melted Y in place of Ho, and only the DFT relaxation tells the two apart. There Ho is trivalent, with its 4f electrons held in the core, so their levels are left out of the gap. The blank's layer has as many cations as this one. What HSE06 adds to the blank is taken from a blank with eight. No cell was tested for whether bonds still join the silica to the hafnia.", "check_against_measurements": "At this dose the method failed its check. With La, Al and Y, mean shifts from the blank were 0.37 V off, where predicting no shift gives 0.29, though the three came out in the measured order. From the stack with no layer, which wasn't the check's zero, they were 0.20 V off. The measured values were interpolated or scaled from other doses, and the other elements and quantities are unchecked at this one. Measured with Al alone, in other stacks: +40 mV for each 10¹⁴/cm² (Suarez-Segovia et al., IEEE Electron Device Letters), and +0.12 V for 0.56 nm of its oxide (Zheng et al., IEEE Transactions on Electron Devices, 2022). No measured shift was compared for Ho.", "limits": "There is no silicon channel, gate metal or fixed charge, and the layer was put at the interface by hand. The potentials have no explicit long-range electrostatics. PET-MAD's energies favour large dipoles more than r²SCAN's do, so it probably exaggerates differences between layers. The slab's free faces can set its gap. The melt's height is fixed by an assumed volume for each oxide, which the added thickness mostly repeats.", "note": "This is one small glass. Its step scatters from glass to glass by 0.6 to 1.2 V, depending on the layer, so only the mean of many is a prediction. A state's shares are as our DFT code divides it among the atoms, and another division would give other shares.", "caution": "Some of these results are doubtful; see the notes after them.", "zero_of_the_shifts": "The blank only adds HfO₂ to HfO₂, which should shift nothing, yet its vacuum step lies 0.41 ± 0.05 V from that of the stack with no layer, for an unknown cause. So the zero of these shifts is unsure by about that much, and those from the blank were mostly more negative than the measured ones. This layer's mean shift is negative from the blank and positive from the stack with no layer, so the calculation doesn't show which way it moves a threshold.", "threshold_shift_of_all_cells_V": {"mean": -0.282, "standard_error": 0.087, "cells": 128, "mean_from_the_stack_with_no_layer": 0.128}, "r2SCAN": {"vacuum_step_hafnia_less_silica_eV": -2.112, "slab_gap_eV": 3.542, "highest_filled_state_shares": {"Si": 0.0, "O": 0.95, "Hf": 0.05, "Al": 0.0, "Ho": 0.0}, "lowest_empty_state_shares": {"Si": 0.0, "O": 0.41, "Hf": 0.59, "Al": 0.0, "Ho": 0.0}, "threshold_shift_V": 1.066, "largest_force_left_eV_per_angstrom": 0.116, "dopants": {"Al": {"effective_coordination_number": 3.99, "oxygen_bond_angstrom": 1.777, "share_of_its_oxygens_on_Si": 0.47, "share_of_its_oxygens_on_Hf": 0.21}, "Ho": {"effective_coordination_number": 5.57, "oxygen_bond_angstrom": 2.253, "share_of_its_oxygens_on_Si": 0.43, "share_of_its_oxygens_on_Hf": 0.46}}, "Si_O_Si_bridges": 40, "oxygens_on_one_Si": 16, "O_O_bonds": 0}, "structure_from_the_learned_potentials": {"cell_angstrom": [10.5, 10.5, 30.0], "elements": "Si O O Si Si Si Si O O Si Si O Si O O O O O O Si O O Si O O O O Si O Si O Si O O O O O O Si O O O Si O Si O Si Si O Si O Si Si O O Si O O O O O O O Si O Si O O O O O O O O O Hf Hf Hf O O O Hf O Hf O Hf O Hf Hf Hf O O O Hf O O Hf Hf O O Hf Hf O O O Hf O O Hf O O Hf O O O O O Hf Hf O O Hf O O Hf O O Hf Hf O O O O O O O O O O O Hf O O O O Al O Ho O O O O O O O O Ho Al Al O Ho Al Ho O Ho Ho O O Al Al O O O O", "tags": "000110000011010101110110011001011111011101001111100011011110010010101010121212222212222122112112112121211122111211212122112212222111211211211122111111111111111111111111111111", "positions_angstrom": [[0.76, 0.581, 5.93], [4.452, 4.374, 8.096], [8.65, 3.185, 6.819], [4.762, 4.752, 13.691], [9.369, 5.07, 10.479], [4.683, 7.5, 6.63], [5.706, 1.906, 6.023], [0.191, 9.733, 6.637], [2.17, 0.05, 5.278], [8.631, 1.666, 6.23], [7.72, 7.354, 10.605], [2.579, 8.453, 10.248], [9.533, 9.768, 7.78], [9.309, 7.113, 18.424], [4.379, 6.017, 6.017], [0.041, 4.942, 11.615], [1.183, 1.844, 6.856], [1.313, 1.359, 10.388], [9.206, 6.703, 10.377], [8.193, 1.108, 12.391], [5.341, 3.475, 5.758], [5.705, 10.147, 9.366], [7.48, 4.163, 12.636], [3.704, 10.429, 7.533], [3.813, 7.754, 7.986], [5.309, 9.568, 12.012], [1.722, 6.923, 12.224], [9.352, 4.511, 7.423], [2.787, 3.875, 6.12], [9.477, 6.556, 16.836], [4.206, 8.718, 5.639], [0.507, 6.009, 12.798], [10.186, 10.051, 9.247], [8.078, 4.976, 13.879], [8.017, 6.991, 16.254], [6.936, 0.977, 11.347], [7.197, 1.58, 5.48], [7.627, 8.998, 10.718], [3.23, 4.338, 9.247], [0.929, 4.922, 14.012], [8.646, 0.603, 7.473], [4.772, 7.317, 10.762], [1.56, 3.396, 7.067], [2.054, 3.38, 8.612], [3.641, 7.351, 9.618], [3.237, 3.534, 10.665], [1.939, 8.46, 11.739], [2.809, 1.947, 10.713], [2.814, 9.09, 13.015], [7.62, 7.162, 7.778], [9.89, 1.242, 5.237], [4.726, 0.668, 8.563], [6.384, 10.045, 10.823], [3.189, 1.352, 12.14], [8.622, 8.436, 7.775], [0.193, 0.204, 10.646], [7.002, 6.884, 9.228], [3.848, 1.364, 9.648], [5.885, 4.056, 12.731], [9.582, 4.357, 9.019], [0.354, 4.46, 6.788], [0.67, 9.463, 11.602], [4.675, 0.869, 5.303], [4.265, 4.461, 6.472], [9.521, 0.921, 11.506], [3.661, 10.243, 5.908], [2.894, 5.885, 9.534], [8.454, 5.859, 7.194], [9.984, 7.065, 13.412], [5.608, 1.663, 7.64], [7.074, 6.829, 11.948], [6.298, 7.531, 6.891], [2.927, 3.014, 15.629], [6.617, 1.519, 24.76], [0.824, 2.272, 13.987], [5.179, 1.518, 23.235], [5.769, 1.349, 18.731], [10.435, 5.013, 23.23], [6.292, 10.266, 22.948], [9.062, 5.012, 24.699], [3.766, 6.773, 22.755], [10.429, 1.517, 23.232], [9.822, 3.273, 19.072], [5.177, 8.519, 23.24], [3.764, 10.271, 22.752], [7.765, 10.266, 24.333], [9.024, 3.257, 22.747], [2.608, 6.734, 20.871], [7.767, 6.765, 24.333], [7.768, 3.262, 24.331], [3.85, 6.318, 16.934], [6.158, 7.52, 18.379], [3.806, 8.523, 24.713], [3.522, 4.366, 17.07], [10.093, 8.581, 21.144], [9.018, 6.767, 22.748], [3.424, 0.023, 20.681], [8.48, 10.112, 20.683], [1.365, 8.518, 24.76], [5.164, 5.051, 21.143], [2.515, 6.767, 24.337], [8.322, 3.23, 20.509], [6.3, 3.266, 22.939], [10.368, 1.763, 21.138], [0.89, 6.678, 19.9], [4.096, 3.438, 20.581], [1.051, 3.265, 22.94], [6.623, 5.014, 24.76], [0.937, 3.237, 20.366], [9.411, 9.855, 18.911], [7.71, 5.422, 20.428], [2.516, 3.265, 24.334], [2.457, 4.624, 20.803], [4.238, 10.189, 18.934], [1.044, 6.767, 22.947], [5.121, 8.462, 21.202], [1.042, 10.268, 22.946], [9.341, 6.64, 20.59], [2.512, 10.268, 24.337], [9.058, 8.517, 24.703], [6.944, 10.288, 19.032], [6.03, 6.877, 20.348], [3.808, 1.518, 24.709], [3.773, 3.264, 22.751], [4.109, 8.229, 17.977], [6.292, 6.768, 22.949], [1.371, 5.015, 24.76], [10.429, 8.518, 23.233], [5.184, 5.015, 23.236], [0.056, 7.55, 16.176], [4.361, 3.385, 18.591], [2.34, 8.837, 20.534], [9.014, 10.268, 22.746], [3.999, 6.772, 19.526], [7.776, 1.412, 21.046], [6.618, 8.516, 24.763], [2.497, 1.859, 20.372], [7.734, 8.118, 20.419], [1.365, 1.521, 24.761], [1.688, 3.979, 18.013], [7.823, 8.724, 18.04], [4.978, 1.542, 20.879], [3.811, 5.016, 24.705], [9.058, 1.512, 24.706], [4.88, 8.74, 16.236], [5.57, 7.596, 12.423], [5.045, 4.606, 15.324], [9.623, 3.698, 14.604], [9.756, 4.955, 16.669], [2.238, 8.636, 17.503], [4.404, 0.612, 14.335], [8.037, 4.387, 11.127], [6.487, 8.291, 14.083], [0.074, 10.002, 14.894], [10.27, 2.325, 16.323], [3.377, 4.164, 13.229], [1.793, 8.805, 15.364], [2.083, 3.482, 14.054], [3.693, 1.364, 15.764], [8.171, 2.641, 13.03], [8.883, 8.571, 14.467], [0.657, 1.103, 15.329], [6.23, 10.229, 15.12], [7.999, 0.111, 13.638], [0.692, 8.654, 18.998], [5.822, 6.774, 15.581], [2.2, 0.466, 15.948], [7.905, 9.639, 16.347], [3.922, 10.468, 12.796], [0.047, 3.584, 17.512], [6.955, 2.878, 19.103], [5.158, 1.291, 16.793], [10.193, 4.783, 21.161], [4.824, 6.393, 13.542]]}, "structure_after_r2SCAN": {"cell_angstrom": [10.5, 10.5, 30.0], "elements": "Si O O Si Si Si Si O O Si Si O Si O O O O O O Si O O Si O O O O Si O Si O Si O O O O O O Si O O O Si O Si O Si Si O Si O Si Si O O Si O O O O O O O Si O Si O O O O O O O O O Hf Hf Hf O O O Hf O Hf O Hf O Hf Hf Hf O O O Hf O O Hf Hf O O Hf Hf O O O Hf O O Hf O O Hf O O O O O Hf Hf O O Hf O O Hf O O Hf Hf O O O O O O O O O O O Hf O O O O Al O Ho O O O O O O O O Ho Al Al O Ho Al Ho O Ho Ho O O Al Al O O O O", "tags": "000110000011010101110110011001011111011101001111100011011110010010101010121212222212222122112112112121211122111211212122112212222111211211211122111111111111111111111111111111", "positions_angstrom": [[0.76, 0.581, 5.93], [4.452, 4.374, 8.096], [8.65, 3.185, 6.819], [4.749, 4.662, 13.563], [9.382, 5.05, 10.469], [4.683, 7.5, 6.63], [5.706, 1.906, 6.023], [0.191, 9.733, 6.637], [2.17, 0.05, 5.278], [8.631, 1.666, 6.23], [7.736, 7.303, 10.58], [2.552, 8.414, 10.207], [9.533, 9.768, 7.78], [9.372, 6.869, 18.181], [4.379, 6.017, 6.017], [0.073, 4.88, 11.574], [1.183, 1.844, 6.856], [1.348, 1.306, 10.334], [9.237, 6.686, 10.38], [8.179, 1.061, 12.251], [5.341, 3.475, 5.758], [5.73, 10.085, 9.258], [7.44, 4.084, 12.572], [3.704, 10.429, 7.533], [3.813, 7.754, 7.986], [5.295, 9.586, 11.91], [1.731, 6.889, 12.226], [9.352, 4.511, 7.423], [2.787, 3.875, 6.12], [9.624, 6.39, 16.596], [4.206, 8.718, 5.639], [0.556, 5.908, 12.779], [10.205, 10.007, 9.232], [7.98, 4.848, 13.872], [8.22, 6.926, 15.961], [6.955, 0.954, 11.181], [7.197, 1.58, 5.48], [7.616, 8.942, 10.699], [3.236, 4.332, 9.233], [0.967, 4.775, 13.932], [8.646, 0.603, 7.473], [4.776, 7.315, 10.724], [1.56, 3.396, 7.067], [2.054, 3.38, 8.612], [3.637, 7.332, 9.592], [3.28, 3.495, 10.624], [1.926, 8.413, 11.694], [2.815, 1.927, 10.706], [2.827, 9.058, 12.931], [7.62, 7.162, 7.778], [9.89, 1.242, 5.237], [4.726, 0.668, 8.563], [6.378, 10.007, 10.726], [3.114, 1.387, 12.182], [8.622, 8.436, 7.775], [0.217, 0.17, 10.61], [7.013, 6.828, 9.217], [3.914, 1.256, 9.759], [5.846, 3.953, 12.584], [9.582, 4.357, 9.019], [0.354, 4.46, 6.788], [0.654, 9.416, 11.576], [4.675, 0.869, 5.303], [4.265, 4.461, 6.472], [9.542, 0.908, 11.428], [3.661, 10.243, 5.908], [2.887, 5.869, 9.538], [8.454, 5.859, 7.194], [10.012, 6.911, 13.437], [5.608, 1.663, 7.64], [7.089, 6.735, 11.898], [6.298, 7.531, 6.891], [2.953, 2.86, 15.44], [6.781, 1.295, 24.435], [0.8, 2.145, 13.779], [5.343, 1.294, 22.909], [5.915, 1.11, 18.533], [10.598, 4.789, 22.905], [6.455, 10.043, 22.622], [9.226, 4.788, 24.373], [3.929, 6.549, 22.429], [10.593, 1.294, 22.906], [9.851, 3.041, 18.811], [5.34, 8.295, 22.914], [3.927, 10.047, 22.426], [7.928, 10.042, 24.007], [9.187, 3.034, 22.421], [2.743, 6.509, 20.555], [7.931, 6.542, 24.007], [7.931, 3.039, 24.005], [3.888, 6.225, 16.668], [6.321, 7.276, 18.082], [3.97, 8.299, 24.387], [3.562, 4.273, 16.819], [10.29, 8.353, 20.816], [9.181, 6.544, 22.422], [3.499, -0.18, 20.378], [8.712, 9.93, 20.342], [1.529, 8.294, 24.434], [5.328, 4.822, 20.837], [2.678, 6.544, 24.011], [8.4, 3.068, 20.241], [6.464, 3.042, 22.614], [10.566, 1.488, 20.813], [1.046, 6.428, 19.547], [4.243, 3.242, 20.25], [1.214, 3.042, 22.614], [6.786, 4.79, 24.434], [1.073, 3.024, 20.018], [9.601, 9.61, 18.558], [7.857, 5.229, 20.163], [2.68, 3.042, 24.008], [2.597, 4.405, 20.511], [4.426, 9.999, 18.708], [1.207, 6.544, 22.621], [5.266, 8.224, 20.884], [1.205, 10.045, 22.62], [9.506, 6.441, 20.284], [2.676, 10.045, 24.011], [9.222, 8.294, 24.377], [7.133, 10.088, 18.766], [6.202, 6.652, 20.048], [3.971, 1.294, 24.383], [3.936, 3.04, 22.425], [4.232, 8.054, 17.764], [6.456, 6.545, 22.623], [1.534, 4.791, 24.434], [10.592, 8.294, 22.907], [5.347, 4.791, 22.91], [0.344, 7.359, 16.201], [4.44, 3.309, 18.272], [2.495, 8.598, 20.14], [9.177, 10.044, 22.42], [4.153, 6.518, 19.236], [7.945, 1.201, 20.717], [6.782, 8.293, 24.437], [2.654, 1.667, 20.028], [7.898, 7.929, 20.132], [1.529, 1.297, 24.435], [1.704, 3.723, 17.83], [7.961, 8.529, 17.75], [5.103, 1.326, 20.593], [3.975, 4.793, 24.379], [9.221, 1.289, 24.38], [5.1, 8.579, 16.088], [5.587, 7.523, 12.356], [5.069, 4.464, 15.179], [9.641, 3.586, 14.428], [9.84, 4.786, 16.425], [2.441, 8.615, 17.216], [4.45, 0.521, 14.218], [8.055, 4.358, 11.098], [6.502, 8.198, 13.915], [0.072, 9.828, 14.699], [10.229, 2.154, 16.082], [3.341, 4.142, 13.108], [1.823, 8.691, 15.147], [2.104, 3.305, 13.874], [3.708, 1.224, 15.638], [8.149, 2.566, 12.927], [8.832, 8.526, 14.196], [0.636, 0.95, 15.093], [6.247, 10.114, 14.976], [7.968, 0.02, 13.455], [0.828, 8.338, 18.568], [5.964, 6.624, 15.413], [2.19, 0.342, 15.708], [7.982, 9.517, 16.092], [3.913, 10.454, 12.689], [0.074, 3.384, 17.271], [6.959, 2.754, 18.911], [5.203, 1.106, 16.63], [10.348, 4.573, 20.847], [4.85, 6.3, 13.458]]}, "notes_on_the_results": {"known_limit": "Where our DFT code holds a lanthanide's 4f shell in the core, it uses pslibrary's PAW files with an added f projector. That projector was set by agreement with VASP, so a repeat in VASP isn't wholly independent. "}, "run_times": ["melt and quench of 2 cells with the learned potential PET-MAD, 64 runs (174 atoms): 2,247 to 5,195 s each on 4 vCPUs (AMD EPYC, Intel Xeon).", "r²SCAN relaxation in our DFT code, 128 runs (174 atoms): 154 to 872 s each on 16 vCPUs (AMD EPYC, Intel Xeon).", "HSE06 single point in our DFT code, 4 runs (174 atoms): 819 to 1,365 s each on 16 vCPUs (AMD EPYC, Intel Xeon)."]}